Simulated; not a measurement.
{"material": "amorphous Be₀.₅Hf₀.₅O₁.₂₉N₀.₁₄ on 4H-SiC", "family": "amorphous insulators on GaN and silicon carbide", "design": {"channel": "4H-SiC", "host": "Be", "guest": "Hf", "share": 0.5, "nitrogen": 0.1}, "what": "one periodic stack of amorphous Be₀.₅Hf₀.₅O₁.₂₉N₀.₁₄ and 4H-SiC(0001), with two interfaces", "formula": "Be23Hf23C120H24N8O69Si120", "method": "Quenched from the melt with the learned potential PET-MAD, and partly relaxed in r²SCAN with the channel's inner planes held. The barriers use this stack's line-up, HSE06 edges for the channel, and dielectric-dependent PBE0 edges for the vibrating glass. The channel is two mirrored halves, whose backs are capped with hydrogen and face each other across a gap.", "check_against_measurements": {"summary": "Barriers for holes were compared with 18 photoemission values from three groups, mostly of simple oxides on GaN. A change of insulator within one group's values was 0.63 eV off, against 1.03 eV for predicting no change, but among the metal oxides alone it was hardly better than predicting no change. Barriers for electrons failed the same check (1.6 eV off, no better than no change), and oxynitrides, the interface's own dipole and the other properties are unchecked.", "properties": {"barrier for holes": {"bar": "missed, with an error in a change of 0.63 eV, where 0.5 was allowed and predicting no change gives 1.03", "least_change_taken_as_resolved": "0.65 eV"}}, "failed": {"barrier for electrons": "an error in a change of 1.63 eV, against a bar of 0.50 and 1.60 for predicting no change"}}, "known_limit": "Against 12 measured cases on GaN and SiC, ten of this method's conduction edges were within about 0.8 eV, as often high as low. MgO's was about 3 eV too low, and that of an oxide of Al and Ti 1.5 eV too high. So a change in the barrier for electrons between insulators was no better than predicting none.", "caveats": ["By our own rule, a cell is partly crystallised if its cations' strongest Bragg peak is over half a perfect crystal's. Glassy ones have 0.15 to 0.4 of it, and some lie between.", "The hybrid's gaps of these glasses can miss those of real films by about 2 eV either way. Silica's is 9.9 eV against a measured 8.9 (Afanas'ev and Stesmans, 2000), and MgO's barriers on GaN are 2.3 eV for holes and 0.1 for electrons, against a measured 1.2 and 2.8 (Supardan and colleagues, 2019)."], "against_photoemission": "This very pair wasn't compared. In the check's Al₂Hf₂O₇ on 4H-SiC, the insulator's conduction edge over the channel's valence edge is 0.24 eV below one group's measured value, and the barrier for holes is 1.01 eV above one group's measured value. In the check's HfO₂ on 4H-SiC, the insulator's conduction edge over the channel's valence edge is 0.23 eV above one group's measured value, and the barrier for holes is 0.57 eV above one group's measured value. Nitrogen moves the valence edge, and this design may miss by another amount.", "quench_ps": 13.8, "partly_crystallised": false, "strongest_bragg_peak_of_the_cations": 0.172, "barriers_ev": {"electrons": 1.034, "holes": 1.573}, "r2scan_gap_at_one_k_point_ev": 2.923, "largest_force_left_ev_angstrom": 0.034, "structure_from_learned_potential": {"lattice_angstrom": [[9.228, 5.328, 0.0], [-9.228, 5.328, 0.0], [0.0, 0.0, 43.246]], "sites_fractional": [["Si", 0.005, 0.5017, 0.6353], ["Si", 0.1696, 0.8357, 0.6346], ["Si", 0.9981, 0.9996, 0.6315], ["Si", 0.1755, 0.3348, 0.6352], ["Si", 0.335, 0.665, 0.6344], ["Si", 0.3325, 0.1674, 0.6327], ["Si", 0.5062, 0.5039, 0.6329], ["Si", 0.665, 0.8352, 0.6347], ["Si", 0.4979, 0.0005, 0.6319], ["Si", 0.6642, 0.3269, 0.6352], ["Si", 0.8354, 0.6646, 0.635], ["Si", 0.8294, 0.1661, 0.6348], ["C", 0.1696, 0.6684, 0.62], ["C", 0.3321, 0.0008, 0.6187], ["C", 0.1673, 0.168, 0.6189], ["C", 0.337, 0.5015, 0.6192], ["C", 0.4981, 0.8327, 0.6194], ["C", 0.5015, 0.3336, 0.6195], ["C", 0.6723, 0.6713, 0.6198], ["C", 0.8308, 0.0004, 0.6192], ["C", 0.6646, 0.1657, 0.6184], ["C", 0.8335, 0.4964, 0.6208], ["C", 0.0009, 0.8311, 0.6198], ["C", 0.0042, 0.3334, 0.6218], ["Si", 0.1672, 0.6671, 0.5759], ["Si", 0.3328, 0.9999, 0.5751], ["Si", 0.1669, 0.1676, 0.5753], ["Si", 0.3336, 0.5002, 0.5756], ["Si", 0.4995, 0.8329, 0.5755], ["Si", 0.5005, 0.3332, 0.5756], ["Si", 0.6682, 0.668, 0.5758], ["Si", 0.8322, 1.0, 0.5756], ["Si", 0.6663, 0.1668, 0.5752], ["Si", 0.8331, 0.499, 0.5762], ["Si", 0.9998, 0.8321, 0.5757], ["Si", 0.0009, 0.3334, 0.5766], ["C", 0.1667, 0.5, 0.561], ["C", 0.3333, 0.8333, 0.561], ["C", 0.1667, 1.0, 0.561], ["C", 0.3333, 0.3333, 0.561], ["C", 0.5, 0.6667, 0.561], ["C", 0.5, 0.1667, 0.561], ["C", 0.6667, 0.5, 0.561], ["C", 0.8333, 0.8333, 0.561], ["C", 0.6667, 1.0, 0.561], ["C", 0.8333, 0.3333, 0.561], ["C", 0.0, 0.6667, 0.561], ["C", 0.0, 0.1667, 0.561], ["Si", 0.1667, 0.5, 0.5172], ["Si", 0.3333, 0.8333, 0.5172], ["Si", 0.1667, 1.0, 0.5172], ["Si", 0.3333, 0.3333, 0.5172], ["Si", 0.5, 0.6667, 0.5172], ["Si", 0.5, 0.1667, 0.5172], ["Si", 0.6667, 0.5, 0.5172], ["Si", 0.8333, 0.8333, 0.5172], ["Si", 0.6667, 1.0, 0.5172], ["Si", 0.8333, 0.3333, 0.5172], ["Si", 0.0, 0.6667, 0.5172], ["Si", 0.0, 0.1667, 0.5172], ["C", 0.1667, 0.6667, 0.5027], ["C", 0.3333, 0.0, 0.5027], ["C", 0.1667, 0.1667, 0.5027], ["C", 0.3333, 0.5, 0.5027], ["C", 0.5, 0.8333, 0.5027], ["C", 0.5, 0.3333, 0.5027], ["C", 0.6667, 0.6667, 0.5027], ["C", 0.8333, 0.0, 0.5027], ["C", 0.6667, 0.1667, 0.5027], ["C", 0.8333, 0.5, 0.5027], ["C", 0.0, 0.8333, 0.5027], ["C", 0.0, 0.3333, 0.5027], ["Si", 0.1667, 0.6667, 0.459], ["Si", 0.3333, 0.0, 0.459], ["Si", 0.1667, 0.1667, 0.459], ["Si", 0.3333, 0.5, 0.459], ["Si", 0.5, 0.8333, 0.459], ["Si", 0.5, 0.3333, 0.459], ["Si", 0.6667, 0.6667, 0.459], ["Si", 0.8333, 0.0, 0.459], ["Si", 0.6667, 0.1667, 0.459], ["Si", 0.8333, 0.5, 0.459], ["Si", 0.0, 0.8333, 0.459], ["Si", 0.0, 0.3333, 0.459], ["C", 1.0, 0.5, 0.4446], ["C", 0.1667, 0.8333, 0.4446], ["C", 0.0, 0.0, 0.4446], ["C", 0.1667, 0.3333, 0.4446], ["C", 0.3333, 0.6667, 0.4446], ["C", 0.3333, 0.1667, 0.4446], ["C", 0.5, 0.5, 0.4446], ["C", 0.6667, 0.8333, 0.4446], ["C", 0.5, 1.0, 0.4446], ["C", 0.6667, 0.3333, 0.4446], ["C", 0.8333, 0.6667, 0.4446], ["C", 0.8333, 0.1667, 0.4446], ["Si", 1.0, 0.5, 0.4008], ["Si", 0.1667, 0.8333, 0.4008], ["Si", 0.0, 0.0, 0.4008], ["Si", 0.1667, 0.3333, 0.4008], ["Si", 0.3333, 0.6667, 0.4008], ["Si", 0.3333, 0.1667, 0.4008], ["Si", 0.5, 0.5, 0.4008], ["Si", 0.6667, 0.8333, 0.4008], ["Si", 0.5, 1.0, 0.4008], ["Si", 0.6667, 0.3333, 0.4008], ["Si", 0.8333, 0.6667, 0.4008], ["Si", 0.8333, 0.1667, 0.4008], ["C", 0.1667, 0.6667, 0.3862], ["C", 0.3333, 0.0, 0.3862], ["C", 0.1667, 0.1667, 0.3862], ["C", 0.3333, 0.5, 0.3862], ["C", 0.5, 0.8333, 0.3862], ["C", 0.5, 0.3333, 0.3862], ["C", 0.6667, 0.6667, 0.3862], ["C", 0.8333, 0.0, 0.3862], ["C", 0.6667, 0.1667, 0.3862], ["C", 0.8333, 0.5, 0.3862], ["C", 0.0, 0.8333, 0.3862], ["C", 0.0, 0.3333, 0.3862], ["H", 0.1667, 0.6667, 0.3615], ["H", 0.3333, 0.0, 0.3615], ["H", 0.1667, 0.1667, 0.3615], ["H", 0.3333, 0.5, 0.3615], ["H", 0.5, 0.8333, 0.3615], ["H", 0.5, 0.3333, 0.3615], ["H", 0.6667, 0.6667, 0.3615], ["H", 0.8333, 0.0, 0.3615], ["H", 0.6667, 0.1667, 0.3615], ["H", 0.8333, 0.5, 0.3615], ["H", 0.0, 0.8333, 0.3615], ["H", 0.0, 0.3333, 0.3615], ["Si", 0.9961, 0.5074, 0.0024], ["Si", 0.1609, 0.8365, 0.9998], ["Si", 0.9982, 0.0033, 0.0015], ["Si", 0.1678, 0.3382, 0.0001], ["Si", 0.336, 0.6787, 0.9985], ["Si", 0.3287, 0.1712, 0.999], ["Si", 0.4979, 0.5044, 1.0], ["Si", 0.6647, 0.8362, 0.0001], ["Si", 0.5062, 0.0044, 0.9979], ["Si", 0.6632, 0.3334, 0.999], ["Si", 0.8314, 0.6708, 0.0021], ["Si", 0.8322, 0.1743, 0.9991], ["C", 0.1666, 0.6718, 0.0142], ["C", 0.335, 0.0039, 0.0118], ["C", 0.1645, 0.1701, 0.0155], ["C", 0.3325, 0.5076, 0.0138], ["C", 0.5013, 0.8389, 0.0147], ["C", 0.4981, 0.3358, 0.0136], ["C", 0.6648, 0.6704, 0.0147], ["C", 0.8312, 0.0052, 0.0136], ["C", 0.6661, 0.1703, 0.0144], ["C", 0.8275, 0.5015, 0.0153], ["C", 0.997, 0.8371, 0.016], ["C", 0.9994, 0.3388, 0.014], ["Si", 0.1673, 0.6676, 0.0581], ["Si", 0.3341, 0.0009, 0.0571], ["Si", 0.1666, 0.1672, 0.0585], ["Si", 0.3331, 0.5016, 0.0578], ["Si", 0.5002, 0.8344, 0.0581], ["Si", 0.4996, 0.3334, 0.0577], ["Si", 0.6661, 0.6673, 0.0584], ["Si", 0.8327, 0.0011, 0.058], ["Si", 0.6663, 0.1669, 0.058], ["Si", 0.8317, 0.4997, 0.0587], ["Si", 0.9998, 0.8341, 0.0589], ["Si", 0.9999, 0.3339, 0.0581], ["C", 0.1667, 0.5, 0.0727], ["C", 0.3333, 0.8333, 0.0727], ["C", 0.1667, 1.0, 0.0727], ["C", 0.3333, 0.3333, 0.0727], ["C", 0.5, 0.6667, 0.0727], ["C", 0.5, 0.1667, 0.0727], ["C", 0.6667, 0.5, 0.0727], ["C", 0.8333, 0.8333, 0.0727], ["C", 0.6667, 1.0, 0.0727], ["C", 0.8333, 0.3333, 0.0727], ["C", 0.0, 0.6667, 0.0727], ["C", 0.0, 0.1667, 0.0727], ["Si", 0.1667, 0.5, 0.1164], ["Si", 0.3333, 0.8333, 0.1164], ["Si", 0.1667, 1.0, 0.1164], ["Si", 0.3333, 0.3333, 0.1164], ["Si", 0.5, 0.6667, 0.1164], ["Si", 0.5, 0.1667, 0.1164], ["Si", 0.6667, 0.5, 0.1164], ["Si", 0.8333, 0.8333, 0.1164], ["Si", 0.6667, 1.0, 0.1164], ["Si", 0.8333, 0.3333, 0.1164], ["Si", 0.0, 0.6667, 0.1164], ["Si", 0.0, 0.1667, 0.1164], ["C", 0.1667, 0.6667, 0.131], ["C", 0.3333, 0.0, 0.131], ["C", 0.1667, 0.1667, 0.131], ["C", 0.3333, 0.5, 0.131], ["C", 0.5, 0.8333, 0.131], ["C", 0.5, 0.3333, 0.131], ["C", 0.6667, 0.6667, 0.131], ["C", 0.8333, 0.0, 0.131], ["C", 0.6667, 0.1667, 0.131], ["C", 0.8333, 0.5, 0.131], ["C", 0.0, 0.8333, 0.131], ["C", 0.0, 0.3333, 0.131], ["Si", 0.1667, 0.6667, 0.1747], ["Si", 0.3333, 0.0, 0.1747], ["Si", 0.1667, 0.1667, 0.1747], ["Si", 0.3333, 0.5, 0.1747], ["Si", 0.5, 0.8333, 0.1747], ["Si", 0.5, 0.3333, 0.1747], ["Si", 0.6667, 0.6667, 0.1747], ["Si", 0.8333, 0.0, 0.1747], ["Si", 0.6667, 0.1667, 0.1747], ["Si", 0.8333, 0.5, 0.1747], ["Si", 0.0, 0.8333, 0.1747], ["Si", 0.0, 0.3333, 0.1747], ["C", 1.0, 0.5, 0.1891], ["C", 0.1667, 0.8333, 0.1891], ["C", 0.0, 0.0, 0.1891], ["C", 0.1667, 0.3333, 0.1891], ["C", 0.3333, 0.6667, 0.1891], ["C", 0.3333, 0.1667, 0.1891], ["C", 0.5, 0.5, 0.1891], ["C", 0.6667, 0.8333, 0.1891], ["C", 0.5, 1.0, 0.1891], ["C", 0.6667, 0.3333, 0.1891], ["C", 0.8333, 0.6667, 0.1891], ["C", 0.8333, 0.1667, 0.1891], ["Si", 1.0, 0.5, 0.2329], ["Si", 0.1667, 0.8333, 0.2329], ["Si", 0.0, 0.0, 0.2329], ["Si", 0.1667, 0.3333, 0.2329], ["Si", 0.3333, 0.6667, 0.2329], ["Si", 0.3333, 0.1667, 0.2329], ["Si", 0.5, 0.5, 0.2329], ["Si", 0.6667, 0.8333, 0.2329], ["Si", 0.5, 1.0, 0.2329], ["Si", 0.6667, 0.3333, 0.2329], ["Si", 0.8333, 0.6667, 0.2329], ["Si", 0.8333, 0.1667, 0.2329], ["C", 0.1667, 0.6667, 0.2475], ["C", 0.3333, 0.0, 0.2475], ["C", 0.1667, 0.1667, 0.2475], ["C", 0.3333, 0.5, 0.2475], ["C", 0.5, 0.8333, 0.2475], ["C", 0.5, 0.3333, 0.2475], ["C", 0.6667, 0.6667, 0.2475], ["C", 0.8333, 0.0, 0.2475], ["C", 0.6667, 0.1667, 0.2475], ["C", 0.8333, 0.5, 0.2475], ["C", 0.0, 0.8333, 0.2475], ["C", 0.0, 0.3333, 0.2475], ["H", 0.1667, 0.6667, 0.2722], ["H", 0.3333, 0.0, 0.2722], ["H", 0.1667, 0.1667, 0.2722], ["H", 0.3333, 0.5, 0.2722], ["H", 0.5, 0.8333, 0.2722], ["H", 0.5, 0.3333, 0.2722], ["H", 0.6667, 0.6667, 0.2722], ["H", 0.8333, 0.0, 0.2722], ["H", 0.6667, 0.1667, 0.2722], ["H", 0.8333, 0.5, 0.2722], ["H", 0.0, 0.8333, 0.2722], ["H", 0.0, 0.3333, 0.2722], ["Be", 0.8946, 0.5812, 0.9465], ["Be", 0.528, 0.666, 0.8938], ["O", 0.1265, 0.4605, 0.7853], ["O", 0.3676, 0.0438, 0.72], ["O", 0.1667, 0.1776, 0.9137], ["O", 0.3, 0.774, 0.7277], ["O", 0.7466, 0.4466, 0.8582], ["O", 0.0377, 0.6349, 0.7533], ["O", 0.1317, 0.8253, 0.9637], ["N", 0.003, 0.433, 0.8412], ["Be", 0.2997, 0.7216, 0.9263], ["Hf", 0.8296, 0.8326, 0.9326], ["O", 0.0056, 0.6897, 0.8466], ["O", 0.4046, 0.0722, 0.8015], ["O", 0.22, 0.4815, 0.7263], ["O", 0.8241, 0.4861, 0.7211], ["O", 0.9414, 0.1727, 0.783], ["O", 0.3625, 0.7213, 0.9613], ["O", 0.6523, 0.3074, 0.674], ["Hf", 0.8302, 0.6584, 0.8752], ["O", 0.939, 0.7447, 0.7915], ["Be", 0.0331, 0.7927, 0.76], ["O", 0.9992, 0.0044, 0.963], ["O", 0.2557, 0.836, 0.9137], ["O", 0.4401, 0.3442, 0.7197], ["O", 0.6339, 0.2029, 0.8382], ["Hf", 0.7574, 0.0397, 0.7556], ["O", 0.6346, 0.0527, 0.7203], ["O", 0.5173, 0.7542, 0.7412], ["Hf", 0.5166, 0.2446, 0.8744], ["Be", 0.525, 0.8463, 0.9453], ["O", 0.8392, 0.6488, 0.674], ["O", 0.0275, 0.5257, 0.6729], ["N", 0.3231, 0.0755, 0.8707], ["O", 0.5291, 0.3553, 0.9127], ["O", 0.9774, 0.5121, 0.9642], ["Be", 0.2853, 0.902, 0.7371], ["O", 0.6598, 0.575, 0.8093], ["Hf", 0.3155, 0.6393, 0.7627], ["Hf", 0.3631, 0.3705, 0.9301], ["O", 0.9364, 0.1676, 0.7269], ["O", 0.2143, 0.3503, 0.6735], ["O", 0.4844, 0.0041, 0.6709], ["O", 0.1829, 0.8502, 0.6732], ["Hf", 0.3398, 0.163, 0.7532], ["O", 0.2173, 0.213, 0.7866], ["O", 0.6419, 0.8358, 0.6722], ["Be", 0.4564, 0.8066, 0.8716], ["O", 0.3026, 0.179, 0.9617], ["O", 0.1668, 0.5647, 0.9182], ["N", 0.9996, 0.3014, 0.8944], ["Hf", 0.8235, 0.2919, 0.8669], ["O", 0.8419, 0.1204, 0.8471], ["O", 0.3384, 0.6542, 0.6734], ["Hf", 0.9781, 0.9985, 0.7119], ["O", 0.8323, 0.4403, 0.7868], ["Hf", 0.6928, 0.8997, 0.8282], ["Be", 0.5433, 0.0556, 0.8176], ["Be", 0.6642, 0.7471, 0.7487], ["O", 0.8311, 0.1978, 0.9606], ["O", 0.5456, 0.0094, 0.9598], ["Be", 0.8775, 0.5051, 0.7539], ["O", 0.4905, 0.5021, 0.9626], ["O", 0.8239, 0.9853, 0.9095], ["O", 0.8293, 0.518, 0.9155], ["Be", 0.1297, 0.8409, 0.93], ["Hf", 0.6387, 0.3765, 0.8107], ["O", 0.5384, 0.7121, 0.857], ["Hf", 0.9955, 0.1071, 0.8854], ["Hf", 0.0113, 0.6609, 0.7029], ["O", 0.5256, 0.3348, 0.7713], ["O", 0.7824, 0.8908, 0.7321], ["Hf", 0.6451, 0.4807, 0.701], ["O", 0.8344, 0.6707, 0.9639], ["O", 0.2788, 0.7158, 0.8602], ["Be", 0.986, 0.8214, 0.8249], ["Be", 0.6713, 0.1691, 0.9451], ["O", 0.6835, 0.6811, 0.9036], ["Hf", 0.0485, 0.2842, 0.8197], ["Be", 0.3631, 0.7744, 0.825], ["Be", 0.3367, 0.0194, 0.6845], ["O", 0.2534, 0.4307, 0.8381], ["O", 0.3974, 0.4945, 0.7732], ["Be", 0.2549, 0.9162, 0.7974], ["O", 0.3241, 0.1564, 0.671], ["N", 0.0025, 0.8295, 0.9038], ["Be", 0.1392, 0.1444, 0.9496], ["O", 0.7991, 0.1614, 0.6712], ["O", 0.9968, 0.8241, 0.7255], ["Hf", 0.1189, 0.2887, 0.7506], ["N", 0.4616, 0.3418, 0.8389], ["O", 0.4356, 0.7066, 0.8046], ["N", 0.1632, 0.3264, 0.9603], ["O", 0.9927, 0.9996, 0.6685], ["Hf", 0.5027, 0.846, 0.7016], ["O", 0.5267, 0.5114, 0.67], ["O", 0.7228, 0.8285, 0.7863], ["Hf", 0.0277, 0.584, 0.8064], ["Be", 0.6699, 0.1556, 0.688], ["Hf", 0.4552, 0.5353, 0.82], ["Be", 0.6818, 0.3761, 0.9251], ["Hf", 0.1849, 0.8596, 0.8728], ["O", 0.6637, 0.3136, 0.9609], ["Be", 0.7882, 0.7364, 0.803], ["O", 0.4759, 0.7867, 0.9089], ["O", 0.6435, 0.5943, 0.7388], ["O", 0.3703, 0.5061, 0.8972], ["Hf", 0.0224, 0.3721, 0.939], ["Hf", 0.1863, 0.501, 0.8753], ["O", 0.6463, 0.0276, 0.7948], ["Be", 0.5032, 0.4599, 0.7531], ["O", 0.6817, 0.2283, 0.907], ["O", 0.6612, 0.8324, 0.9616], ["N", 0.1799, 0.164, 0.7256], ["O", 0.5019, 0.9202, 0.8426], ["Be", 0.2473, 0.4978, 0.6907], ["O", 0.0975, 0.1486, 0.8442], ["O", 0.2421, 0.7574, 0.7999], ["N", 0.8387, 0.8189, 0.8412], ["Be", 0.2934, 0.2584, 0.6955], ["O", 0.2009, 0.9258, 0.764], ["O", 0.1544, 0.9269, 0.8246], ["Hf", 0.2751, 0.1485, 0.8283]]}, "structure_after_r2scan": {"lattice_angstrom": [[9.228, 5.328, 0.0], [-9.228, 5.328, 0.0], [0.0, 0.0, 43.246]], "sites_fractional": [["Si", 0.0042, 0.4992, 0.6348], ["Si", 0.1689, 0.8329, 0.6343], ["Si", 0.9976, 0.9974, 0.6316], ["Si", 0.1748, 0.3323, 0.6349], ["Si", 0.3346, 0.6623, 0.6342], ["Si", 0.3319, 0.1645, 0.6326], ["Si", 0.5053, 0.501, 0.6329], ["Si", 0.665, 0.833, 0.6346], ["Si", 0.4977, 0.9976, 0.6318], ["Si", 0.6635, 0.3245, 0.6348], ["Si", 0.8347, 0.6622, 0.6349], ["Si", 0.8297, 0.1643, 0.6345], ["C", 0.1693, 0.6662, 0.6198], ["C", 0.3321, 0.9985, 0.6185], ["C", 0.1666, 0.1652, 0.6189], ["C", 0.3367, 0.4992, 0.6191], ["C", 0.4981, 0.8305, 0.6193], ["C", 0.5005, 0.3312, 0.6193], ["C", 0.6714, 0.6688, 0.6198], ["C", 0.8311, 0.9986, 0.6192], ["C", 0.6644, 0.1633, 0.6183], ["C", 0.8329, 0.4945, 0.6206], ["C", 0.0003, 0.8293, 0.6198], ["C", 0.0037, 0.3314, 0.6214], ["Si", 0.1673, 0.6668, 0.5759], ["Si", 0.3328, 0.9996, 0.5751], ["Si", 0.1668, 0.1671, 0.5753], ["Si", 0.3337, 0.4999, 0.5755], ["Si", 0.4994, 0.8325, 0.5755], ["Si", 0.5003, 0.3328, 0.5756], ["Si", 0.6682, 0.6676, 0.5759], ["Si", 0.8322, 0.9996, 0.5756], ["Si", 0.6661, 0.1664, 0.5752], ["Si", 0.8329, 0.4986, 0.5762], ["Si", 0.9997, 0.8318, 0.5757], ["Si", 0.0009, 0.3329, 0.5765], ["C", 0.1667, 0.5, 0.561], ["C", 0.3333, 0.8333, 0.561], ["C", 0.1667, 1.0, 0.561], ["C", 0.3333, 0.3333, 0.561], ["C", 0.5, 0.6667, 0.561], ["C", 0.5, 0.1667, 0.561], ["C", 0.6667, 0.5, 0.561], ["C", 0.8333, 0.8333, 0.561], ["C", 0.6667, 1.0, 0.561], ["C", 0.8333, 0.3333, 0.561], ["C", 0.0, 0.6667, 0.561], ["C", 0.0, 0.1667, 0.561], ["Si", 0.1667, 0.5, 0.5172], ["Si", 0.3333, 0.8333, 0.5172], ["Si", 0.1667, 1.0, 0.5172], ["Si", 0.3333, 0.3333, 0.5172], ["Si", 0.5, 0.6667, 0.5172], ["Si", 0.5, 0.1667, 0.5172], ["Si", 0.6667, 0.5, 0.5172], ["Si", 0.8333, 0.8333, 0.5172], ["Si", 0.6667, 1.0, 0.5172], ["Si", 0.8333, 0.3333, 0.5172], ["Si", 0.0, 0.6667, 0.5172], ["Si", 0.0, 0.1667, 0.5172], ["C", 0.1667, 0.6667, 0.5027], ["C", 0.3333, 0.0, 0.5027], ["C", 0.1667, 0.1667, 0.5027], ["C", 0.3333, 0.5, 0.5027], ["C", 0.5, 0.8333, 0.5027], ["C", 0.5, 0.3333, 0.5027], ["C", 0.6667, 0.6667, 0.5027], ["C", 0.8333, 0.0, 0.5027], ["C", 0.6667, 0.1667, 0.5027], ["C", 0.8333, 0.5, 0.5027], ["C", 0.0, 0.8333, 0.5027], ["C", 0.0, 0.3333, 0.5027], ["Si", 0.1667, 0.6667, 0.459], ["Si", 0.3333, 0.0, 0.459], ["Si", 0.1667, 0.1667, 0.459], ["Si", 0.3333, 0.5, 0.459], ["Si", 0.5, 0.8333, 0.459], ["Si", 0.5, 0.3333, 0.459], ["Si", 0.6667, 0.6667, 0.459], ["Si", 0.8333, 0.0, 0.459], ["Si", 0.6667, 0.1667, 0.459], ["Si", 0.8333, 0.5, 0.459], ["Si", 0.0, 0.8333, 0.459], ["Si", 0.0, 0.3333, 0.459], ["C", 1.0, 0.5, 0.4446], ["C", 0.1667, 0.8333, 0.4446], ["C", 0.0, 0.0, 0.4446], ["C", 0.1667, 0.3333, 0.4446], ["C", 0.3333, 0.6667, 0.4446], ["C", 0.3333, 0.1667, 0.4446], ["C", 0.5, 0.5, 0.4446], ["C", 0.6667, 0.8333, 0.4446], ["C", 0.5, 1.0, 0.4446], ["C", 0.6667, 0.3333, 0.4446], ["C", 0.8333, 0.6667, 0.4446], ["C", 0.8333, 0.1667, 0.4446], ["Si", 1.0, 0.5, 0.4008], ["Si", 0.1667, 0.8333, 0.4008], ["Si", 0.0, 0.0, 0.4008], ["Si", 0.1667, 0.3333, 0.4008], ["Si", 0.3333, 0.6667, 0.4008], ["Si", 0.3333, 0.1667, 0.4008], ["Si", 0.5, 0.5, 0.4008], ["Si", 0.6667, 0.8333, 0.4008], ["Si", 0.5, 1.0, 0.4008], ["Si", 0.6667, 0.3333, 0.4008], ["Si", 0.8333, 0.6667, 0.4008], ["Si", 0.8333, 0.1667, 0.4008], ["C", 0.1667, 0.6667, 0.3862], ["C", 0.3333, 0.0, 0.3862], ["C", 0.1667, 0.1667, 0.3862], ["C", 0.3333, 0.5, 0.3862], ["C", 0.5, 0.8333, 0.3862], ["C", 0.5, 0.3333, 0.3862], ["C", 0.6667, 0.6667, 0.3862], ["C", 0.8333, 0.0, 0.3862], ["C", 0.6667, 0.1667, 0.3862], ["C", 0.8333, 0.5, 0.3862], ["C", 0.0, 0.8333, 0.3862], ["C", 0.0, 0.3333, 0.3862], ["H", 0.1667, 0.6667, 0.3615], ["H", 0.3333, 0.0, 0.3615], ["H", 0.1667, 0.1667, 0.3615], ["H", 0.3333, 0.5, 0.3615], ["H", 0.5, 0.8333, 0.3615], ["H", 0.5, 0.3333, 0.3615], ["H", 0.6667, 0.6667, 0.3615], ["H", 0.8333, 0.0, 0.3615], ["H", 0.6667, 0.1667, 0.3615], ["H", 0.8333, 0.5, 0.3615], ["H", 0.0, 0.8333, 0.3615], ["H", 0.0, 0.3333, 0.3615], ["Si", 0.9975, 0.5046, 0.0021], ["Si", 0.1621, 0.8337, 0.9996], ["Si", 0.9985, 0.9996, 0.0012], ["Si", 0.1682, 0.3344, 0.9997], ["Si", 0.3368, 0.6753, 0.9986], ["Si", 0.3296, 0.1675, 0.9991], ["Si", 0.4984, 0.501, 0.9997], ["Si", 0.6656, 0.833, 0.0001], ["Si", 0.5064, 0.001, 0.9979], ["Si", 0.6639, 0.3301, 0.9991], ["Si", 0.8325, 0.6671, 0.002], ["Si", 0.8328, 0.1708, 0.9993], ["C", 0.1675, 0.6693, 0.0141], ["C", 0.3356, 0.001, 0.0119], ["C", 0.165, 0.1667, 0.0153], ["C", 0.3331, 0.5045, 0.0136], ["C", 0.502, 0.836, 0.0146], ["C", 0.4989, 0.3332, 0.0135], ["C", 0.6656, 0.6673, 0.0145], ["C", 0.832, 0.0023, 0.0135], ["C", 0.6665, 0.1673, 0.0144], ["C", 0.8287, 0.4986, 0.0151], ["C", 0.9979, 0.8342, 0.0158], ["C", 0.0003, 0.3362, 0.0139], ["Si", 0.1674, 0.6672, 0.058], ["Si", 0.3343, 0.0003, 0.0571], ["Si", 0.1665, 0.1666, 0.0584], ["Si", 0.3331, 0.5011, 0.0577], ["Si", 0.5003, 0.8339, 0.0581], ["Si", 0.4998, 0.3329, 0.0577], ["Si", 0.6661, 0.6667, 0.0582], ["Si", 0.8328, 0.0005, 0.0579], ["Si", 0.6663, 0.1664, 0.058], ["Si", 0.8318, 0.4992, 0.0586], ["Si", 0.9998, 0.8337, 0.0587], ["Si", 0.0001, 0.3336, 0.058], ["C", 0.1667, 0.5, 0.0727], ["C", 0.3333, 0.8333, 0.0727], ["C", 0.1667, 1.0, 0.0727], ["C", 0.3333, 0.3333, 0.0727], ["C", 0.5, 0.6667, 0.0727], ["C", 0.5, 0.1667, 0.0727], ["C", 0.6667, 0.5, 0.0727], ["C", 0.8333, 0.8333, 0.0727], ["C", 0.6667, 1.0, 0.0727], ["C", 0.8333, 0.3333, 0.0727], ["C", 0.0, 0.6667, 0.0727], ["C", 0.0, 0.1667, 0.0727], ["Si", 0.1667, 0.5, 0.1164], ["Si", 0.3333, 0.8333, 0.1164], ["Si", 0.1667, 1.0, 0.1164], ["Si", 0.3333, 0.3333, 0.1164], ["Si", 0.5, 0.6667, 0.1164], ["Si", 0.5, 0.1667, 0.1164], ["Si", 0.6667, 0.5, 0.1164], ["Si", 0.8333, 0.8333, 0.1164], ["Si", 0.6667, 1.0, 0.1164], ["Si", 0.8333, 0.3333, 0.1164], ["Si", 0.0, 0.6667, 0.1164], ["Si", 0.0, 0.1667, 0.1164], ["C", 0.1667, 0.6667, 0.131], ["C", 0.3333, 0.0, 0.131], ["C", 0.1667, 0.1667, 0.131], ["C", 0.3333, 0.5, 0.131], ["C", 0.5, 0.8333, 0.131], ["C", 0.5, 0.3333, 0.131], ["C", 0.6667, 0.6667, 0.131], ["C", 0.8333, 0.0, 0.131], ["C", 0.6667, 0.1667, 0.131], ["C", 0.8333, 0.5, 0.131], ["C", 0.0, 0.8333, 0.131], ["C", 0.0, 0.3333, 0.131], ["Si", 0.1667, 0.6667, 0.1747], ["Si", 0.3333, 0.0, 0.1747], ["Si", 0.1667, 0.1667, 0.1747], ["Si", 0.3333, 0.5, 0.1747], ["Si", 0.5, 0.8333, 0.1747], ["Si", 0.5, 0.3333, 0.1747], ["Si", 0.6667, 0.6667, 0.1747], ["Si", 0.8333, 0.0, 0.1747], ["Si", 0.6667, 0.1667, 0.1747], ["Si", 0.8333, 0.5, 0.1747], ["Si", 0.0, 0.8333, 0.1747], ["Si", 0.0, 0.3333, 0.1747], ["C", 1.0, 0.5, 0.1891], ["C", 0.1667, 0.8333, 0.1891], ["C", 0.0, 0.0, 0.1891], ["C", 0.1667, 0.3333, 0.1891], ["C", 0.3333, 0.6667, 0.1891], ["C", 0.3333, 0.1667, 0.1891], ["C", 0.5, 0.5, 0.1891], ["C", 0.6667, 0.8333, 0.1891], ["C", 0.5, 1.0, 0.1891], ["C", 0.6667, 0.3333, 0.1891], ["C", 0.8333, 0.6667, 0.1891], ["C", 0.8333, 0.1667, 0.1891], ["Si", 1.0, 0.5, 0.2329], ["Si", 0.1667, 0.8333, 0.2329], ["Si", 0.0, 0.0, 0.2329], ["Si", 0.1667, 0.3333, 0.2329], ["Si", 0.3333, 0.6667, 0.2329], ["Si", 0.3333, 0.1667, 0.2329], ["Si", 0.5, 0.5, 0.2329], ["Si", 0.6667, 0.8333, 0.2329], ["Si", 0.5, 1.0, 0.2329], ["Si", 0.6667, 0.3333, 0.2329], ["Si", 0.8333, 0.6667, 0.2329], ["Si", 0.8333, 0.1667, 0.2329], ["C", 0.1667, 0.6667, 0.2475], ["C", 0.3333, 0.0, 0.2475], ["C", 0.1667, 0.1667, 0.2475], ["C", 0.3333, 0.5, 0.2475], ["C", 0.5, 0.8333, 0.2475], ["C", 0.5, 0.3333, 0.2475], ["C", 0.6667, 0.6667, 0.2475], ["C", 0.8333, 0.0, 0.2475], ["C", 0.6667, 0.1667, 0.2475], ["C", 0.8333, 0.5, 0.2475], ["C", 0.0, 0.8333, 0.2475], ["C", 0.0, 0.3333, 0.2475], ["H", 0.1667, 0.6667, 0.2722], ["H", 0.3333, 0.0, 0.2722], ["H", 0.1667, 0.1667, 0.2722], ["H", 0.3333, 0.5, 0.2722], ["H", 0.5, 0.8333, 0.2722], ["H", 0.5, 0.3333, 0.2722], ["H", 0.6667, 0.6667, 0.2722], ["H", 0.8333, 0.0, 0.2722], ["H", 0.6667, 0.1667, 0.2722], ["H", 0.8333, 0.5, 0.2722], ["H", 0.0, 0.8333, 0.2722], ["H", 0.0, 0.3333, 0.2722], ["Be", 0.8929, 0.5715, 0.9468], ["Be", 0.5303, 0.6544, 0.8939], ["O", 0.1316, 0.4523, 0.7847], ["O", 0.3653, 0.0346, 0.7197], ["O", 0.1691, 0.1678, 0.9137], ["O", 0.3044, 0.768, 0.7283], ["O", 0.7513, 0.4344, 0.858], ["O", 0.0385, 0.6261, 0.7523], ["O", 0.1346, 0.8218, 0.9634], ["N", 0.0062, 0.4206, 0.8407], ["Be", 0.3009, 0.7115, 0.9264], ["Hf", 0.8283, 0.8232, 0.9327], ["O", 0.0073, 0.6776, 0.8466], ["O", 0.4086, 0.0615, 0.8011], ["O", 0.2299, 0.4776, 0.7259], ["O", 0.8227, 0.477, 0.7207], ["O", 0.942, 0.1654, 0.7821], ["O", 0.3636, 0.7156, 0.9612], ["O", 0.6508, 0.3031, 0.6735], ["Hf", 0.8312, 0.6463, 0.8748], ["O", 0.9422, 0.7321, 0.7915], ["Be", 0.0358, 0.7823, 0.76], ["O", 0.999, 0.9983, 0.9626], ["O", 0.2571, 0.825, 0.9134], ["O", 0.4416, 0.3362, 0.7197], ["O", 0.6361, 0.19, 0.8381], ["Hf", 0.7597, 0.0356, 0.7549], ["O", 0.6376, 0.0505, 0.7199], ["O", 0.5241, 0.7519, 0.7411], ["Hf", 0.5187, 0.2318, 0.8745], ["Be", 0.5254, 0.8391, 0.9454], ["O", 0.8382, 0.6455, 0.6738], ["O", 0.0252, 0.5212, 0.6723], ["N", 0.3239, 0.0646, 0.8705], ["O", 0.5305, 0.3443, 0.9124], ["O", 0.9798, 0.5067, 0.9638], ["Be", 0.2857, 0.8938, 0.7374], ["O", 0.6647, 0.5607, 0.8102], ["Hf", 0.3232, 0.6326, 0.763], ["Hf", 0.3663, 0.3607, 0.9303], ["O", 0.9394, 0.1625, 0.726], ["O", 0.2144, 0.3468, 0.673], ["O", 0.4833, 0.9981, 0.6708], ["O", 0.1819, 0.8449, 0.6729], ["Hf", 0.3406, 0.1551, 0.7532], ["O", 0.2183, 0.2048, 0.7864], ["O", 0.6429, 0.8334, 0.6721], ["Be", 0.4584, 0.795, 0.8718], ["O", 0.3048, 0.1729, 0.9617], ["O", 0.1703, 0.5545, 0.9178], ["N", 0.0043, 0.2914, 0.8941], ["Hf", 0.8268, 0.2793, 0.8666], ["O", 0.8458, 0.1093, 0.8467], ["O", 0.3396, 0.6509, 0.6732], ["Hf", 0.981, 0.9919, 0.7121], ["O", 0.8362, 0.4289, 0.7861], ["Hf", 0.6953, 0.8868, 0.8279], ["Be", 0.5459, 0.0427, 0.8177], ["Be", 0.6685, 0.7406, 0.7498], ["O", 0.8319, 0.1914, 0.9607], ["O", 0.5462, 0.0041, 0.9597], ["Be", 0.879, 0.4962, 0.7534], ["O", 0.491, 0.4963, 0.9623], ["O", 0.8244, 0.9734, 0.9082], ["O", 0.8302, 0.5081, 0.9157], ["Be", 0.133, 0.8342, 0.9297], ["Hf", 0.642, 0.3623, 0.8104], ["O", 0.5416, 0.6999, 0.8571], ["Hf", 0.9997, 0.0948, 0.8853], ["Hf", 0.0096, 0.6534, 0.7026], ["O", 0.5298, 0.3253, 0.7709], ["O", 0.7875, 0.8865, 0.7331], ["Hf", 0.6448, 0.4747, 0.7007], ["O", 0.8351, 0.6638, 0.9637], ["O", 0.2815, 0.7039, 0.8598], ["Be", 0.9893, 0.8079, 0.8249], ["Be", 0.6733, 0.1624, 0.9456], ["O", 0.6852, 0.6701, 0.9036], ["Hf", 0.0519, 0.2709, 0.819], ["Be", 0.3658, 0.7629, 0.8252], ["Be", 0.3352, 0.0125, 0.6842], ["O", 0.2576, 0.4187, 0.8379], ["O", 0.4047, 0.4875, 0.7736], ["Be", 0.2584, 0.9058, 0.7974], ["O", 0.3242, 0.1505, 0.6708], ["N", 0.0045, 0.8207, 0.9034], ["Be", 0.1411, 0.1391, 0.9497], ["O", 0.8008, 0.1603, 0.6708], ["O", 0.001, 0.8189, 0.7256], ["Hf", 0.1199, 0.2835, 0.7497], ["N", 0.4648, 0.328, 0.8386], ["O", 0.4402, 0.6968, 0.8049], ["N", 0.1625, 0.3183, 0.9599], ["O", 0.9924, 0.9949, 0.6687], ["Hf", 0.5033, 0.8411, 0.7016], ["O", 0.5253, 0.5057, 0.6701], ["O", 0.7227, 0.8097, 0.7867], ["Hf", 0.0314, 0.5718, 0.8063], ["Be", 0.6721, 0.1523, 0.6879], ["Hf", 0.4606, 0.5252, 0.8206], ["Be", 0.6831, 0.3655, 0.925], ["Hf", 0.1858, 0.8483, 0.8727], ["O", 0.6648, 0.3079, 0.961], ["Be", 0.7911, 0.7227, 0.8035], ["O", 0.4787, 0.7772, 0.9088], ["O", 0.6461, 0.5879, 0.7389], ["O", 0.3744, 0.4951, 0.8968], ["Hf", 0.0224, 0.3637, 0.9386], ["Hf", 0.1895, 0.4889, 0.8751], ["O", 0.6479, 0.0147, 0.7945], ["Be", 0.5085, 0.4525, 0.7536], ["O", 0.6866, 0.2202, 0.9075], ["O", 0.6622, 0.8272, 0.9614], ["N", 0.182, 0.1579, 0.7254], ["O", 0.5044, 0.9083, 0.8427], ["Be", 0.2544, 0.4939, 0.6904], ["O", 0.1002, 0.1371, 0.8441], ["O", 0.2461, 0.7472, 0.7995], ["N", 0.8426, 0.8075, 0.8408], ["Be", 0.2968, 0.2513, 0.6957], ["O", 0.2026, 0.9173, 0.7643], ["O", 0.1579, 0.9148, 0.8247], ["Hf", 0.2771, 0.1367, 0.8281]]}, "definitions": "The barrier for holes is the channel's valence edge less the insulator's, and that for electrons is the insulator's conduction edge less the channel's. By our own rule, the glass's valence edge passes over one filled level for every 20 anions, which in oxides usually puts it 0.2 to 0.7 eV under the highest, and with nitrogen can put it further. Its conduction edge passes over up to as many empty levels that are spread over fewer than ten atoms.", "run_times": ["r²SCAN and HSE06 on the channel's crystal (8 atoms): 8 s on 16 vCPUs (Intel Xeon).", "melt, quench and vibrations of the glass with PET-MAD, 6 runs (117 atoms): 2,008 to 2,180 s each on 4 vCPUs (AMD EPYC, Intel Xeon).", "r²SCAN relaxation of the glass in the DFT code, 6 runs (117 atoms): 238 to 533 s each on 16 vCPUs (Intel Xeon).", "levels of the glass in the DFT code, once with HSE06 and twice with dielectric-dependent PBE0, 6 runs (117 atoms): 568 to 757 s each on 16 vCPUs (Intel Xeon).", "melt and quench of the insulator on the channel with PET-MAD, 10 runs (291 atoms): 993 to 1,577 s each on 16 vCPUs (AMD EPYC).", "r²SCAN relaxation of the stack in the DFT code, 10 runs (387 atoms): 249 to 673 s each on 16 vCPUs (Intel Xeon)."]}